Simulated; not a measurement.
{"formula": "Sr2Sn", "space_group": "Pnma", "property": "point defect", "of": {"defect": "In on Sn's site"}, "method": {"name": "r²SCAN supercell at one k-point, searched from several starting structures in PBEsol, corrected for its size, and set against HSE06's band edges", "program": "VASP 6.6.1, with our DFT code for the band edges and the permittivity, and pydefect 0.10.1 for the correction", "known_error": "Twenty-four acceptors' levels were 0.26 eV from measured ones on average, and mostly too deep; formation energies were 0.5 eV off for Schottky and Frenkel pairs, nearly all in halides, and a like calculation of neutral oxygen vacancies was 0.8 eV off."}, "notes": ["Charges from +1 to −1 were calculated, in a supercell of 48 atoms whose images lie 13.2 Å apart. There, at one mean-value k-point, away from Γ, VASP relaxed nine defect structures with PBEsol, and then, with r²SCAN, the best at each charge that the defect held. A relaxation stops, often at its first step in the second functional, once it is predicted to gain under 4 meV more in the first or 8 meV in the second, and that gain is counted. One that runs out of steps may have up to 50 meV left. The size correction (after Kumagai and Oba) uses a static permittivity of 21 to 25 by axis, from our DFT code's perturbation theory with r²SCAN. That functional gives this crystal a direct gap of only 0.52 eV, so the permittivity is a rough one, from a coarse k-mesh that avoids the points of high symmetry."], "caution": "Some of these results are doubtful; see the notes after them.", "structure": {"cell": {"a": 8.462, "b": 5.377, "c": 10.102}, "sites": [["Sr", "4c", 0.0205, 0.25, 0.1793], ["Sr", "4c", 0.1544, 0.25, 0.5745], ["Sn", "4c", 0.2518, 0.25, 0.8941]], "relaxed_in": "r²SCAN", "starting_structure": "a measured one from the Crystallography Open Database"}, "values": {"host_band_gap_eV": 0.59, "stable_charges": [0, -1], "transition_levels": [{"charges": "0/-1", "above_valence_band_eV": 0.37, "below_conduction_band_eV": 0.22}], "formation_energy_with_fermi_level_at_valence_band_top_eV": {"+1": 0.24, "0": 0.15, "-1": 0.52}, "formation_energy_with_fermi_level_in_mid_gap_eV": 0.15, "growth_for_these_energies": {"favours_the_defect": "most", "chemical_potentials_from_elements_at_0_K_eV": {"In": -0.97, "Sn": -1.94}, "in_equilibrium_with": ["solid Sr₃In₂ (structure by analogy)", "solid Sr₂₈In₁₁ from the Materials Project"]}, "unpaired_electrons": {"0": 1, "-1": 0}, "capture_of_a_carrier": {"charge_before": -1, "captures": "hole", "zero_phonon_line_eV": 0.37, "relaxation_energy_eV": 0.11, "mean_phonon_energy_meV": null, "huang_rhys_factor": null, "classical_barrier_to_nonradiative_capture_eV": null, "emission_peak_if_radiative_eV": 0.26, "emission_width_at_300_K_eV": 0.18}}, "ground_state": {"method": "r²SCAN", "program": "our DFT code", "energy_above_hull_meV_per_atom": 0, "magnetic_order": "none"}, "notes_on_the_results": {"notes": ["Aligned by the mean electrostatic potential, HSE06's valence-band top lies 0.10 eV below r²SCAN's, and its conduction-band bottom 0.03 eV below r²SCAN's, whose gap is 0.52 eV with the supercell's settings. These values leave out spin–orbit coupling, which narrows the ground state's gap by 0.02 eV. Unless it is said below, a deep level stays put while those edges move, so its depth changes by that edge's shift.", "No positive state was found to be stable in the gap (though the crossing (+1/0) lies only 0.10 eV inside the valence band).", "At a charge of −1, it has 9 Sr at 3.32 to 3.96 Å, where Sn had 9 Sr at 3.33 to 3.96 Å. At a charge of 0, with one unpaired electron and 36% of the atoms' spin on one In, it has 9 Sr at 3.33 to 3.97 Å, where Sn had 9 Sr at 3.33 to 3.96 Å.", "At a charge of −1 the defect can capture a hole from the valence-band top, which frees 0.37 eV. The atoms then move, by 2.0 amu^½ Å in mass-weighted distance, and give 0.11 eV to phonons, so the emission peaks at 0.26 eV. Of that relaxation, 0.06 eV is the correction for the cell's size, mostly for the ions' polarisation beyond it. The motion and its forces are only those within the cell. They relax too little within the cell for the phonons' energy to be told from noise, but by a classical estimate the band is 0.18 eV wide at half its height at 300 K. As it came, that energy is 12 meV, for a Huang–Rhys factor of 9.4, which is only for information. The two states' parabolas cross 0.15 eV up, which is the classical barrier to capture without light. Any error in HSE06's gap passes into these energies. With so little relaxation the barrier can't be told from noise either. In our tests in GaN, this method's emission peaks were 0.15 to 0.9 eV too low.", "With the Fermi level less than 0.07 eV below the conduction-band bottom its energy is below zero, so it would form until it had pushed the Fermi level back.", "At a charge of +1, where it isn't stable, the last carriers may be the band's own, which only so small a cell holds near the defect. Only the nearest neighbours are listed, so longer bonds may be left out.", "The remaining notes are on the crystal's structure and ground state.", "Learned potentials relaxed some other structures of this formula and put them higher, and DFT didn't calculate them, so one may still be lower.", "At its size, the gap in r²SCAN is typically 20 to 40% too narrow, by our tests, and can be under half the real one."]}, "run_times": {"this_property": ["Our DFT code, r²SCAN single point, 2 runs (12 atoms): 14 s (24 k-points) and 25 s (90 k-points) on 4 vCPUs (Intel Xeon).", "Our DFT code, HSE06 single point with band energies (12 atoms, 32 k-points, bands at 2 k-points): 91 s on 32 vCPUs (AMD EPYC).", "Our DFT code, r²SCAN single point with band energies (12 atoms, 54 k-points, bands at 4 k-points): 20 s on 4 vCPUs (Intel Xeon).", "Our DFT code, r²SCAN DFPT permittivity and Born charges with their ground state (12 atoms, 24 k-points): 2.7 min on 16 vCPUs (AMD EPYC).", "Our DFT code, r²SCAN DFPT Γ-point phonons with their ground state (12 atoms, 24 k-points): 6.1 min on 16 vCPUs (AMD EPYC).", "pydefect, finite-size charge corrections, 11 runs: 2 to 3 s each on 4 vCPUs (AMD EPYC), summing to 29 s.", "Its runs, timed or not, include those on the perfect crystal, and any on an element, but not those behind its hull of competing phases."]}}